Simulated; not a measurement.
{"subject": "A step of wet etching: the B–O bond of B(OH)₂–OSi(OH)₃, attacked in water by H₃O⁺ (hydrolysis), with 6 further water molecules", "context": "The cluster is a free molecule that stands for one site of borosilicate glass, with no lattice to hold it. The etchant is met in acid baths. Clusters and etchants are crossed systematically, so this needn't be a workable etch, and one step's rate isn't a film's etch rate.", "cluster_smiles": "O[Si](O)(O)[O:2][B:1](O)O", "etchant_smiles": "[OH3+:3]", "numbered_atoms": "1 is the centre, 2 leaves it, and 3 or an atom like it attacks. Protons on N, O, S and halogens are free to move, so the names are of the starting forms.", "total_charge": 1, "method": {"search": "A learned potential (OrbMol-v2), with a correction for the solvent that we fitted to DFT, searched at random for the complexes, intermediates and saddles, with protons passing directly or by way of the other molecules. It kept only paths on which the named etchant breaks the named bond, though a water may bind the centre too, and which leave the cluster's other bonds whole. So an attack by another of the molecules, on another bond or on a capping group may be faster. Most of that search ran on a quicker network that we taught to copy the potential, which then refined the lowest. All structures are closed shells, so no path by way of radicals, or of the solid's own electrons and holes, was searched.", "structures_and_vibrations": "B3LYP-D4 in PySCF, in a C-PCM continuum of water with SMD's radii (but at least 2 Å for metals), then converged the lowest candidates, followed each saddle downhill to both its ends by relaxations in short steps, and gave the vibrations, by differences of its forces. Its basis is def2-SVP on H to F, and def2-TZVP on heavier atoms without the main groups' f functions, with diffuse functions on N, chalcogens and halogens. Every structure, vibration and energy here is from DFT or beyond. ", "energies": "Final energies are single points by PySCF, in the def2-TZVPD basis with density fitting, in SMD's continuum of water at 25 °C, with SMD18's radii for Br and I and at least 2 Å for each metal. Elements past Kr have def2's scalar-relativistic core potentials, and there is no other relativity, no spin–orbit coupling and no counterpoise correction. The second continuum is C-PCM, with 1.2 times the van der Waals radii (1.32 Å for H, and at least 2.4 Å for metals) and no surface tensions. The values in a vacuum are on the same structures. There most ions with two or more negative charges don't bind their last electrons, which only the basis holds in. CCSD(T) is a composite estimate of its basis limit in a vacuum, with ωB97M-V's solvation energy added: Hartree–Fock in quadruple zeta, MP2's correlation extrapolated from triple and quadruple zeta (both by PySCF), and Psi4's DLPNO-CCSD(T) less its local MP2 in triple zeta, with its normal cut-offs, but for a tight one on pairs and looser ones on triples. The bases are jun-cc-pV(n+d)Z for H, B to F and Al to Cl, cc-pwCVnZ for the d block, and aug-cc-pwCVnZ less its highest diffuse shell for the heavier p block, with core potentials from Cu on. The d block's outer cores and the heavier p block's d shells are correlated, and other cores are frozen. On 14 small reactions of ours, the local approximation was 0.014 eV (0.6% of their mean size) from canonical CCSD(T) on average, and at most 0.04 eV (3%), and bound every complex a little too weakly.", "charges_and_bond_orders": "Charges, Wiberg's bond orders (both in intrinsic atomic orbitals) and frontier levels are ωB97M-V's in SMD. Atoms are numbered by their lines in that point's own structure, and angles are in degrees.", "free_energies": "A free energy adds to each method's energy the zero-point and thermal terms of a rigid rotor and harmonic oscillator, with Grimme's free-rotor entropy for soft modes, at 1 mol/L. Each state is the lowest arrangement that was found for it, with no symmetry number or entropy of conformers, so values are for one bond. Changes of conformer and of hydrogen bonds, the moves of protons away from an intermediate's centre or within the reactants' and products' complexes, and a metal's uptake of water are all taken to be fast.", "barriers_and_rates": "The barrier is the largest rise in free energy along the path, from the separate reactants, their complex, or any intermediate that is reached before that rise's top. B3LYP-D4, with estimated thermal terms, judges which minima off the path are so reached. But where such a minimum seemed deep enough to raise the barrier, and its way in lay within about 30 kJ/mol of that top, ωB97M-V at 25 °C settles it for all methods. Every method's barrier is along the path that is lowest by ωB97M-V, which needn't be its own lowest. Rates are Eyring's, with no tunnelling or recrossing. The continuum is that of pure water at 25 °C at every temperature, which is a rough stand-in for a hot or concentrated bath, and its own entropy is counted in the energy. Bringing molecules together costs a gas's entropy here, so a barrier from the separate reactants probably grows too fast with temperature, by roughly 15 kJ/mol in 100 K, and these rates give no reliable activation energy."}, "known_errors": "These calculations missed their check against measurements, in every method. On 31 measured rates of molecules in water, ωB97M-V's barriers are 13 kJ/mol (17%) off on average, which is over a hundredfold in rate. It orders 49 of 53 clearly different pairs of molecules' rates rightly, but its differences are about as far off as the measured ones are large. Against 19 etch rates of Si, Ge and their compounds, each taken as one site's barrier, it's 27 kJ/mol (30%) off, and orders only 16 of 21 clear pairs rightly, so it doesn't predict selectivities. Its 22 activation energies are 30 kJ/mol (51%) too low on average. No molecule tested an oxidation, fluoride's attack on Si, or any bond of Si or Ge but Si–O, and nothing tested HfO₂, ZrO₂, a low-k film or any III–V compound but AlN. For four reactions of fluoroborates, ωB97M-V's barriers are 16 kJ/mol (17%) off on average. H₃O⁺ has to stay beside the bond, and one of its own few waters attacks, so its barrier is probably higher than in a bath. Water's own path also runs in such a bath, so a barrier above water's doesn't mean that this etchant slows the step. In our own tests, three new searches in place of the one, with an earlier and less thorough way of following them up, moved 102 barriers by 4 kJ/mol (6%) on average, 13 of them by over 10, and by at most 26. Converging and vibrating the structures again in a triple-zeta basis on every atom moved 21 smaller cases' barriers by 1.2 kJ/mol (1.4%) on average, and by at most 4. The forces leave out the grid's response. Adding it, on a finer grid, moved 34 structures' free energies by 0.3 kJ/mol on average (0.4% of a typical barrier), and by at most 3.", "separate_reactants": {"about": "The zero of every level is the cluster alone at 1 mol/L, and the etchant together with its waters at 1 mol/L, each in the continuum. The etchant's waters are arranged as in a further search, for forms with fewer hydrogen bonds, whose softer vibrations lower the free energy. ", "cluster": {"centre": "B2", "centre's_charge": 0.99, "centre's_neighbours": [{"atoms": "B2–O4", "group": "O(Si), which leaves", "length_ang": 1.375, "bond_order": 0.94, "charge": -0.89, "hydrogen_bonds_accepted": 0}, {"atoms": "B2–O1", "group": "OH", "length_ang": 1.367, "bond_order": 1.01, "charge": -0.75, "hydrogen_bonds_accepted": 0, "angle_from_the_leaving_atom": 121}, {"atoms": "B2–O3", "group": "OH", "length_ang": 1.369, "bond_order": 1.0, "charge": -0.75, "hydrogen_bonds_accepted": 0, "angle_from_the_leaving_atom": 119}], "highest_filled_eV": -11.565, "lowest_empty_eV": 0.49}, "etchant_with_its_waters": {"molecules": "H₃O⁺ + 6 H₂O", "highest_filled_eV": -11.662, "imaginary_modes_counted_as_real_per_cm": ["61i", "9i"]}}, "mechanism": "associative: the centre takes a new group, and the bond breaks afterwards", "lowest_path_found": [{"point": "the reactants' complex", "molecules": "BSiH₅O₆ + H₃O⁺ + 6 H₂O", "free_energy_at_25_C_kJ_per_mol": {"ωB97M-V": 16.6, "PBE0-D3(BJ)": 9.0, "r²SCAN-D4": 7.7, "LC-ωPBE-D3(BJ)": 20.1, "ωB97M-V in C-PCM": 18.5}, "energy_without_thermal_terms_by_ωB97M-V_kJ_per_mol": -70.6, "centre": "B6", "centre's_charge": 0.95, "centre's_neighbours": [{"atoms": "B6–O5", "group": "O(Si), which leaves", "length_ang": 1.375, "bond_order": 0.95, "charge": -0.88, "hydrogen_bonds_accepted": 0}, {"atoms": "B6–O7", "group": "OH", "length_ang": 1.363, "bond_order": 1.04, "charge": -0.75, "hydrogen_bonds_accepted": 0, "angle_from_the_leaving_atom": 124}, {"atoms": "B6–O8", "group": "OH", "length_ang": 1.376, "bond_order": 0.98, "charge": -0.73, "hydrogen_bonds_accepted": 1, "angle_from_the_leaving_atom": 119}]}, {"point": "saddle 1", "what": "Between the two ends of its descents, B6–O12 forms.", "unstable_mode_per_cm": "214i", "that_mode_mostly_changes": ["B6–O12"], "free_energy_at_25_C_kJ_per_mol": {"ωB97M-V": 52.7, "PBE0-D3(BJ)": 52.7, "r²SCAN-D4": 46.9, "LC-ωPBE-D3(BJ)": 57.9, "ωB97M-V in C-PCM": 54.6}, "energy_without_thermal_terms_by_ωB97M-V_kJ_per_mol": -35.9, "centre": "B6", "centre's_charge": 0.92, "centre's_neighbours": [{"atoms": "B6–O5", "group": "O(Si), which leaves", "length_ang": 1.385, "bond_order": 0.91, "charge": -0.87, "hydrogen_bonds_accepted": 0}, {"atoms": "B6–O7", "group": "OH", "length_ang": 1.406, "bond_order": 0.88, "charge": -0.71, "hydrogen_bonds_accepted": 1, "angle_from_the_leaving_atom": 113}, {"atoms": "B6–O8", "group": "OH", "length_ang": 1.388, "bond_order": 0.97, "charge": -0.75, "hydrogen_bonds_accepted": 0, "angle_from_the_leaving_atom": 123}, {"atoms": "B6–O12", "group": "OH₂", "length_ang": 2.044, "bond_order": 0.26, "charge": -0.71, "hydrogen_bonds_accepted": 0, "angle_from_the_leaving_atom": 99}]}, {"point": "intermediate 1", "what": "an adduct", "molecules": "BSiH₇O₇ + H₃O⁺ + 5 H₂O", "free_energy_at_25_C_kJ_per_mol": {"ωB97M-V": 43.3, "PBE0-D3(BJ)": 39.1, "r²SCAN-D4": 32.5, "LC-ωPBE-D3(BJ)": 44.1, "ωB97M-V in C-PCM": 48.0}, "energy_without_thermal_terms_by_ωB97M-V_kJ_per_mol": -52.6, "centre": "B6", "centre's_charge": 0.88, "centre's_neighbours": [{"atoms": "B6–O5", "group": "O(Si), which leaves", "length_ang": 1.433, "bond_order": 0.82, "charge": -0.89, "hydrogen_bonds_accepted": 0}, {"atoms": "B6–O7", "group": "OH", "length_ang": 1.447, "bond_order": 0.84, "charge": -0.75, "hydrogen_bonds_accepted": 1, "angle_from_the_leaving_atom": 112}, {"atoms": "B6–O8", "group": "OH₂", "length_ang": 1.548, "bond_order": 0.62, "charge": -0.61, "hydrogen_bonds_accepted": 0, "angle_from_the_leaving_atom": 110}, {"atoms": "B6–O13", "group": "OH", "length_ang": 1.475, "bond_order": 0.76, "charge": -0.71, "hydrogen_bonds_accepted": 2, "angle_from_the_leaving_atom": 107}]}, {"point": "saddle 2", "what": "Between the two ends of its descents, H30 moves from O14 to O13 and H34 moves from O13 to O5.", "unstable_mode_per_cm": "509i", "that_mode_mostly_changes": ["O13–H34", "O5–H34"], "free_energy_at_25_C_kJ_per_mol": {"ωB97M-V": 54.0, "PBE0-D3(BJ)": 47.7, "r²SCAN-D4": 40.5, "LC-ωPBE-D3(BJ)": 52.7, "ωB97M-V in C-PCM": 59.7}, "energy_without_thermal_terms_by_ωB97M-V_kJ_per_mol": -32.2, "note": "By ωB97M-V, with the thermal terms, it lies under a neighbouring minimum, and so is no barrier from that side.", "centre": "B6", "centre's_charge": 0.9, "centre's_neighbours": [{"atoms": "B6–O5", "group": "OH(Si), which leaves", "length_ang": 1.534, "bond_order": 0.64, "charge": -0.8, "hydrogen_bonds_accepted": 0}, {"atoms": "B6–O7", "group": "OH₂", "length_ang": 1.515, "bond_order": 0.66, "charge": -0.6, "hydrogen_bonds_accepted": 0, "angle_from_the_leaving_atom": 106}, {"atoms": "B6–O8", "group": "OH", "length_ang": 1.434, "bond_order": 0.86, "charge": -0.75, "hydrogen_bonds_accepted": 1, "angle_from_the_leaving_atom": 106}, {"atoms": "B6–O12", "group": "OH", "length_ang": 1.435, "bond_order": 0.86, "charge": -0.74, "hydrogen_bonds_accepted": 1, "angle_from_the_leaving_atom": 111}], "other_changing_bonds": [{"atoms": "O5–H34", "length_ang": 1.166, "bond_order": 0.44}, {"atoms": "O13–H34", "length_ang": 1.257, "bond_order": 0.37}, {"atoms": "O14–H30", "length_ang": 1.58, "bond_order": 0.17}]}, {"point": "intermediate 2", "what": "an adduct", "molecules": "BSiH₈O₇⁺ + 6 H₂O", "free_energy_at_25_C_kJ_per_mol": {"ωB97M-V": 57.7, "PBE0-D3(BJ)": 53.4, "r²SCAN-D4": 47.4, "LC-ωPBE-D3(BJ)": 58.3, "ωB97M-V in C-PCM": 61.6}, "energy_without_thermal_terms_by_ωB97M-V_kJ_per_mol": -33.7, "centre": "B6", "centre's_charge": 0.91, "centre's_neighbours": [{"atoms": "B6–O5", "group": "OH(Si), which leaves", "length_ang": 1.561, "bond_order": 0.59, "charge": -0.76, "hydrogen_bonds_accepted": 0}, {"atoms": "B6–O7", "group": "OH₂", "length_ang": 1.505, "bond_order": 0.68, "charge": -0.6, "hydrogen_bonds_accepted": 0, "angle_from_the_leaving_atom": 106}, {"atoms": "B6–O8", "group": "OH", "length_ang": 1.429, "bond_order": 0.87, "charge": -0.74, "hydrogen_bonds_accepted": 1, "angle_from_the_leaving_atom": 105}, {"atoms": "B6–O12", "group": "OH", "length_ang": 1.428, "bond_order": 0.87, "charge": -0.74, "hydrogen_bonds_accepted": 1, "angle_from_the_leaving_atom": 110}]}, {"point": "saddle 3", "what": "Between the two ends of its descents, B6–O5 breaks and H35 moves from O7 to O15.", "unstable_mode_per_cm": "557i", "that_mode_mostly_changes": ["O7–H35", "O15–H35"], "free_energy_at_25_C_kJ_per_mol": {"ωB97M-V": 55.5, "PBE0-D3(BJ)": 49.9, "r²SCAN-D4": 43.5, "LC-ωPBE-D3(BJ)": 55.3, "ωB97M-V in C-PCM": 64.7}, "energy_without_thermal_terms_by_ωB97M-V_kJ_per_mol": -27.2, "note": "By ωB97M-V, with the thermal terms, it lies under a neighbouring minimum, and so is no barrier from that side.", "centre": "B6", "centre's_charge": 0.9, "centre's_neighbours": [{"atoms": "B6–O5", "group": "OH(Si), which leaves", "length_ang": 1.661, "bond_order": 0.49, "charge": -0.78, "hydrogen_bonds_accepted": 0}, {"atoms": "B6–O7", "group": "OH", "length_ang": 1.458, "bond_order": 0.77, "charge": -0.66, "hydrogen_bonds_accepted": 1, "angle_from_the_leaving_atom": 104}, {"atoms": "B6–O8", "group": "OH", "length_ang": 1.425, "bond_order": 0.88, "charge": -0.74, "hydrogen_bonds_accepted": 1, "angle_from_the_leaving_atom": 107}, {"atoms": "B6–O12", "group": "OH", "length_ang": 1.422, "bond_order": 0.87, "charge": -0.73, "hydrogen_bonds_accepted": 1, "angle_from_the_leaving_atom": 107}], "other_changing_bonds": [{"atoms": "O7–H35", "length_ang": 1.228, "bond_order": 0.39}, {"atoms": "O15–H35", "length_ang": 1.19, "bond_order": 0.44}]}, {"point": "the products' complex", "molecules": "SiH₄O₄ + BH₃O₃ + H₃O⁺ + 5 H₂O", "energy_without_thermal_terms_by_ωB97M-V_kJ_per_mol": -59.5, "centre": "B6", "centre's_charge": 0.96, "centre's_neighbours": [{"atoms": "B6–O5", "group": "OH(Si), which leaves", "length_ang": 4.168, "bond_order": 0, "charge": -0.88, "hydrogen_bonds_accepted": 1}, {"atoms": "B6–O7", "group": "OH", "length_ang": 1.364, "bond_order": 1.02, "charge": -0.74, "hydrogen_bonds_accepted": 1}, {"atoms": "B6–O8", "group": "OH", "length_ang": 1.381, "bond_order": 0.97, "charge": -0.72, "hydrogen_bonds_accepted": 1}, {"atoms": "B6–O9", "group": "OH", "length_ang": 1.372, "bond_order": 0.98, "charge": -0.73, "hydrogen_bonds_accepted": 1}]}], "barrier": {"range_over_the_methods_kJ_per_mol": 17.3, "that_range_as_percent_of_ωB97M-V's_barrier": 30, "by_ωB97M-V_it_runs": "from the separate reactants to intermediate 2", "its_parts_by_ωB97M-V_kJ_per_mol": {"energy_in_a_vacuum": -75.1, "the_continuum": 41.4, "zero_point_energy": 18.7, "thermal_enthalpy": -10.2, "minus_T_times_entropy": 82.9}, "the_same_rise_by_the_structures'_B3LYP-D4_kJ_per_mol": 47.0}, "rates": [{"celsius": 25, "barrier_by_ωB97M-V_kJ_per_mol": 57.7, "log10_of_the_rate_per_second_with_1_mol_per_L_of_etchant": {"ωB97M-V": 2.7, "PBE0-D3(BJ)": 3.4, "r²SCAN-D4": 4.5, "LC-ωPBE-D3(BJ)": 2.6, "ωB97M-V in C-PCM": 1.5}, "log10_of_the_dilute_rate_constant_from_the_separate_reactants_by_ωB97M-V_L_per_mol_s": 2.7}, {"celsius": 80, "barrier_by_ωB97M-V_kJ_per_mol": 71.9, "log10_of_the_rate_per_second_with_1_mol_per_L_of_etchant": {"ωB97M-V": 2.2, "PBE0-D3(BJ)": 2.9, "r²SCAN-D4": 3.7, "LC-ωPBE-D3(BJ)": 2.1, "ωB97M-V in C-PCM": 1.2}}, {"celsius": 160, "barrier_by_ωB97M-V_kJ_per_mol": 92.5, "log10_of_the_rate_per_second_with_1_mol_per_L_of_etchant": {"ωB97M-V": 1.8, "PBE0-D3(BJ)": 2.3, "r²SCAN-D4": 3.0, "LC-ωPBE-D3(BJ)": 1.7, "ωB97M-V in C-PCM": 0.9}}], "another_path": {"mechanism": "associative: the centre takes a new group, and the bond breaks afterwards", "points": ["the reactants' complex", "saddle 1", "intermediate 1", {"point": "saddle 4", "what": "Between the two ends of its descents, B6–O5 breaks, H34 moves from O13 to O5 and H35 moves from O7 to O15.", "unstable_mode_per_cm": "332i", "that_mode_mostly_changes": ["O13–H34", "O5–H34"], "free_energy_at_25_C_kJ_per_mol": {"ωB97M-V": 61.7, "PBE0-D3(BJ)": 54.1, "r²SCAN-D4": 46.9, "LC-ωPBE-D3(BJ)": 60.8, "ωB97M-V in C-PCM": 68.1}, "energy_without_thermal_terms_by_ωB97M-V_kJ_per_mol": -21.1, "centre": "B6", "centre's_charge": 0.9, "centre's_neighbours": [{"atoms": "B6–O5", "group": "OH(Si), which leaves", "length_ang": 1.645, "bond_order": 0.51, "charge": -0.82, "hydrogen_bonds_accepted": 0}, {"atoms": "B6–O7", "group": "OH", "length_ang": 1.454, "bond_order": 0.79, "charge": -0.72, "hydrogen_bonds_accepted": 1, "angle_from_the_leaving_atom": 105}, {"atoms": "B6–O8", "group": "OH", "length_ang": 1.426, "bond_order": 0.89, "charge": -0.79, "hydrogen_bonds_accepted": 0, "angle_from_the_leaving_atom": 107}, {"atoms": "B6–O12", "group": "OH", "length_ang": 1.438, "bond_order": 0.84, "charge": -0.74, "hydrogen_bonds_accepted": 1, "angle_from_the_leaving_atom": 108}], "other_changing_bonds": [{"atoms": "O5–H34", "length_ang": 1.138, "bond_order": 0.48}, {"atoms": "O7–H35", "length_ang": 1.424, "bond_order": 0.24}, {"atoms": "O13–H34", "length_ang": 1.292, "bond_order": 0.34}, {"atoms": "O15–H35", "length_ang": 1.067, "bond_order": 0.58}]}, "the products' complex"], "barrier_at_25_C_kJ_per_mol": {"ωB97M-V": 61.7, "PBE0-D3(BJ)": 54.1, "r²SCAN-D4": 46.9, "LC-ωPBE-D3(BJ)": 60.8, "ωB97M-V in C-PCM": 68.1}}, "net_reaction": {"about": "That bond's reaction with the neutral reagent, between separate molecules in the continuum with no explicit water, each at 1 mol/L but for water, which is pure. Against eight measured equilibria, ωB97M-V's net reactions are 28 kJ/mol (109%) too favourable for the four in which HF replaces a borate's OH, and 6 (47%) off on average for the rest.", "smiles": "O + OB(O)O[Si](O)(O)O >> OB(O)O + O[Si](O)(O)O", "free_energy_at_25_C_kJ_per_mol": {"ωB97M-V": -10.5, "PBE0-D3(BJ)": -11.5, "r²SCAN-D4": -11.2, "LC-ωPBE-D3(BJ)": -10.7, "CCSD(T)": -9.6, "ωB97M-V in C-PCM": -9.5}, "energy_without_thermal_terms_by_ωB97M-V_kJ_per_mol": 4.2}, "other_saddles_or_held_points": {"about": "These are the structures' own B3LYP-D4 energies, with no thermal terms, above the reactants' complex. None is on the paths above.", "list": [{"between": ["intermediate 1", "an adduct"], "is_a_saddle": true, "energy_kJ_per_mol": 32.1, "changing_bonds_ang": ["O–H 1.21", "O–H 1.20"]}, {"between": ["intermediate 1", "an adduct"], "is_a_saddle": true, "energy_kJ_per_mol": 32.8, "changing_bonds_ang": ["O–H 1.29", "O–H 1.14"]}, {"between": ["an adduct", "an adduct"], "is_a_saddle": true, "energy_kJ_per_mol": 39.9, "changing_bonds_ang": ["O–H 1.24", "O–H 1.18"]}, {"between": ["the products' complex", "an adduct"], "is_a_saddle": true, "energy_kJ_per_mol": 43.6, "changing_bonds_ang": ["O–B 1.85"]}, {"between": ["the reactants' complex", "an adduct"], "is_a_saddle": true, "energy_kJ_per_mol": 45.1, "changing_bonds_ang": ["B–O 1.94", "O–H 1.41", "O–H 1.07"]}, {"between": ["intermediate 1", "an adduct"], "is_a_saddle": true, "energy_kJ_per_mol": 49.6, "changing_bonds_ang": ["O–H 1.18", "O–H 1.39", "O–H 1.24", "O–H 1.08"]}]}, "starts_in_the_search": 9646, "series": ["B–OSi(OH)₃, with OH or F on the centre, in which what changes is the number of F groups on the centre", "B(OH)₂ bound to a bridge, in which what changes is the group that leaves", "B(OH)₂–OSi(OH)₃ with each etchant"], "structures_ang": {"the separate cluster": ["O 2.422 1.452 0.560", "B 1.533 0.458 0.258", "O 1.956 -0.838 0.142", "O 0.203 0.745 0.060", "Si -1.135 -0.137 -0.262", "O -1.400 -1.011 1.094", "O -0.992 -1.056 -1.603", "O -2.360 0.864 -0.652", "H 2.009 2.328 0.617", "H 2.907 -0.954 0.293", "H -2.158 -1.614 1.121", "H -0.351 -1.783 -1.606", "H -2.633 1.546 -0.021"], "the reactants' complex": ["O 1.899 -1.165 -0.415", "Si 0.463 -1.738 0.157", "O 0.140 -3.229 -0.408", "O 0.552 -1.854 1.770", "O -0.724 -0.702 -0.272", "B -1.021 0.476 -0.914", "O -0.427 0.884 -2.071", "O -1.981 1.308 -0.387", "O 1.412 -0.908 -3.059", "O -0.686 3.599 0.458", "O -2.937 0.421 2.027", "O 2.751 1.259 0.531", "O 0.252 -3.398 -3.150", "O -0.421 0.332 3.042", "O 0.912 2.284 1.968", "H 1.935 -1.054 -1.399", "H 0.161 -3.366 -1.385", "H 0.229 -1.086 2.306", "H -1.269 2.888 0.099", "H -2.363 0.967 0.457", "H 2.011 -0.660 -3.780", "H 1.642 1.868 1.365", "H 1.038 -1.792 -3.287", "H -1.373 0.372 2.765", "H -1.271 4.200 0.945", "H -3.578 1.008 2.460", "H -3.366 -0.450 2.004", "H 2.472 0.379 0.175", "H 0.384 1.528 2.398", "H -0.614 -3.461 -3.584", "H 0.767 -4.141 -3.505", "H 0.227 0.255 -2.456", "H -0.416 0.339 4.012", "H 2.932 1.807 -0.249", "H 0.269 2.831 1.379"], "saddle 1": ["O -1.918 -2.039 -0.277", "Si -1.511 -0.471 -0.407", "O -0.938 -0.130 -1.920", "O -2.865 0.357 -0.041", "O -0.277 -0.014 0.526", "B 0.250 0.113 1.800", "O 1.449 0.847 1.839", "O -0.534 0.148 2.946", "O 1.769 0.093 -1.985", "O 2.044 -2.305 -0.475", "O -0.163 -3.825 -1.342", "O 1.063 -1.754 1.983", "O -2.098 2.703 1.135", "O -0.195 3.419 -0.726", "O 1.944 2.087 -0.364", "H -1.308 -2.716 -0.663", "H -1.478 -0.353 -2.693", "H -2.719 1.247 0.363", "H 2.023 -1.482 -1.009", "H -1.382 -0.309 2.858", "H 0.794 0.013 -2.131", "H 1.752 1.082 2.727", "H 2.176 0.170 -2.862", "H -0.063 4.379 -0.673", "H 1.326 -2.862 -0.848", "H -0.192 -4.716 -0.957", "H -0.264 -3.960 -2.298", "H 1.446 -1.978 1.090", "H 1.090 2.654 -0.515", "H -2.748 3.393 1.344", "H -1.719 2.442 1.991", "H 0.364 -2.411 2.128", "H -0.868 3.203 -0.034", "H 1.925 1.329 -1.051", "H 1.825 1.642 0.542"], "intermediate 1": ["O -2.257 -1.086 -1.678", "Si -1.856 -0.145 -0.386", "O -2.679 -0.708 0.905", "O -2.229 1.439 -0.671", "O -0.267 -0.135 -0.237", "B 0.862 -0.901 0.198", "O 0.474 -1.931 1.138", "O 1.516 -1.598 -1.020", "O -0.921 -0.563 3.006", "O 2.310 0.132 -2.781", "O -0.672 3.116 0.898", "O 2.209 2.198 -1.007", "O 1.859 0.056 0.715", "O 0.572 1.486 2.422", "O -0.319 -3.046 -2.175", "H -3.181 -1.346 -1.814", "H -2.238 -0.625 1.783", "H -3.161 1.700 -0.714", "H 0.855 -2.213 -1.486", "H -1.081 -2.425 -2.115", "H -1.014 -0.907 3.908", "H 2.100 1.501 -0.319", "H -0.361 -1.211 2.500", "H 2.244 0.983 -2.276", "H 1.666 0.208 -3.503", "H -1.229 3.761 1.362", "H -1.283 2.602 0.319", "H 1.220 -2.481 1.417", "H 2.664 -0.366 1.050", "H 1.172 0.965 1.772", "H 1.835 -0.932 -1.726", "H -0.071 0.781 2.767", "H 0.037 2.157 1.845", "H 1.387 2.710 -0.971", "H -0.164 -3.172 -3.124"], "saddle 2": ["O 2.564 1.202 0.889", "Si 0.952 1.279 1.136", "O 0.494 0.780 2.614", "O 0.562 2.821 0.871", "O 0.267 0.238 0.008", "B -1.184 -0.254 -0.069", "O -1.603 -0.116 -1.518", "O -1.151 -1.639 0.301", "O -0.238 -1.670 -3.063", "O -1.975 3.219 0.114", "O 0.483 -1.929 2.440", "O -2.060 0.595 0.686", "O 1.807 -1.198 -1.186", "O 2.637 -2.562 0.855", "O -1.625 2.285 -2.427", "H 3.046 0.414 1.183", "H 0.476 -0.204 2.740", "H -0.370 3.077 0.642", "H -2.609 3.830 0.519", "H -2.035 -2.035 0.310", "H 0.570 -1.753 -2.514", "H -1.585 0.837 -1.900", "H -0.603 -2.566 -3.128", "H 3.452 -2.200 1.238", "H -2.223 2.303 0.401", "H -0.205 -1.964 1.725", "H 0.183 -2.528 3.141", "H -2.083 0.360 1.625", "H -0.761 2.560 -2.773", "H 2.206 -1.770 -0.442", "H 2.538 -0.694 -1.582", "H -1.104 -0.740 -2.153", "H 1.926 -2.369 1.517", "H 1.014 -0.420 -0.598", "H -1.759 2.810 -1.602"], "intermediate 2": ["O 2.615 1.166 0.838", "Si 1.020 1.295 1.136", "O 0.572 0.795 2.612", "O 0.650 2.837 0.869", "O 0.268 0.268 0.013", "B -1.215 -0.218 -0.022", "O -1.652 -0.084 -1.456", "O -1.172 -1.593 0.365", "O -0.339 -1.664 -2.997", "O -1.885 3.285 0.161", "O 0.544 -1.900 2.441", "O -2.029 0.663 0.753", "O 1.800 -1.185 -1.313", "O 2.730 -2.412 0.832", "O -1.646 2.306 -2.380", "H 3.082 0.357 1.096", "H 0.552 -0.190 2.739", "H -0.282 3.113 0.657", "H -2.489 3.923 0.569", "H -2.055 -1.988 0.407", "H 0.500 -1.699 -2.483", "H -1.628 0.868 -1.848", "H -0.684 -2.570 -2.999", "H 2.909 -3.364 0.785", "H -2.161 2.384 0.463", "H -0.172 -1.934 1.756", "H 0.272 -2.496 3.156", "H -2.055 0.419 1.689", "H -0.787 2.552 -2.758", "H 2.527 -0.697 -1.731", "H 2.211 -1.733 -0.577", "H -1.173 -0.724 -2.098", "H 1.984 -2.315 1.473", "H 0.922 -0.310 -0.593", "H -1.737 2.844 -1.557"], "saddle 3": ["O 0.338 0.269 3.090", "Si 0.976 0.694 1.672", "O 0.674 2.239 1.289", "O 2.591 0.473 1.698", "O 0.356 -0.344 0.496", "B -1.187 -0.917 0.274", "O -1.425 -0.729 -1.152", "O -1.184 -2.273 0.712", "O 0.022 -2.304 -2.711", "O -1.843 2.541 0.364", "O -0.386 -2.275 3.346", "O -2.052 -0.072 1.024", "O 1.956 -0.789 -1.455", "O 1.591 1.790 -2.243", "O -1.081 1.517 -1.976", "H 0.078 -0.683 3.256", "H -0.237 2.489 0.993", "H 3.143 0.878 1.012", "H -2.523 3.188 0.606", "H -0.605 -2.843 0.185", "H 0.864 -1.931 -2.366", "H -0.101 1.668 -2.083", "H 0.039 -3.244 -2.475", "H 1.886 2.120 -3.107", "H -2.142 1.656 0.690", "H -1.147 -2.410 3.930", "H -0.732 -2.403 2.429", "H -2.123 -0.331 1.954", "H -1.378 2.078 -1.209", "H 2.868 -1.018 -1.215", "H 1.984 0.124 -1.838", "H -0.944 -1.385 -1.739", "H 1.962 2.410 -1.592", "H 1.002 -0.586 -0.264", "H -1.239 0.402 -1.592"], "the products' complex": ["O -1.619 1.353 3.504", "Si -0.731 0.874 2.218", "O -0.107 2.213 1.524", "O 0.380 -0.203 2.701", "O -1.779 0.101 1.205", "B 1.485 0.745 -1.306", "O 2.498 -0.168 -1.312", "O 1.642 1.943 -0.638", "O 0.279 0.477 -1.903", "O -1.035 -1.455 -0.709", "O 2.337 -1.334 1.232", "O 0.743 -3.138 0.001", "O 1.991 -2.541 -2.436", "O -1.513 2.416 -1.841", "O -3.547 1.636 -0.094", "H -1.209 1.916 4.178", "H 0.498 2.139 0.752", "H 1.100 -0.553 2.118", "H -4.285 1.173 -0.521", "H 2.534 2.062 -0.276", "H -0.518 -0.790 -1.268", "H 1.366 -2.628 0.581", "H -0.380 1.235 -1.864", "H -0.362 -2.169 -0.389", "H -1.344 -0.916 0.100", "H 0.484 -3.936 0.486", "H 3.157 -1.523 1.713", "H 2.295 -1.008 -1.811", "H 1.343 -2.524 -3.157", "H 1.518 -2.945 -1.677", "H 2.598 -0.872 0.405", "H -1.132 3.238 -1.496", "H -2.245 2.193 -1.221", "H -2.483 0.652 0.765", "H -3.958 2.339 0.436"], "saddle 4": ["O 2.267 -0.108 2.149", "Si 0.662 0.157 2.049", "O -0.176 -0.308 3.370", "O 0.446 1.741 1.709", "O 0.137 -0.835 0.846", "B -1.381 -1.413 0.586", "O -1.576 -1.293 -0.850", "O -1.412 -2.738 1.113", "O 2.272 2.802 -0.100", "O -1.957 2.028 0.532", "O 0.030 -3.023 -2.333", "O -2.301 -0.529 1.250", "O 1.652 -1.284 -0.999", "O 1.393 1.198 -2.050", "O -1.178 0.996 -1.745", "H 2.844 0.545 2.572", "H -0.206 0.269 4.148", "H -0.440 2.015 1.355", "H -2.287 1.142 0.847", "H -0.738 -3.311 0.721", "H 1.633 2.531 0.599", "H -0.177 1.123 -1.881", "H 2.112 3.747 -0.242", "H 1.768 1.849 -1.390", "H -2.664 2.674 0.680", "H 0.095 -3.965 -2.107", "H -0.050 -2.994 -3.300", "H -2.283 -0.651 2.210", "H -1.465 1.562 -0.963", "H 1.659 -0.426 -1.496", "H 1.179 -1.936 -1.573", "H -1.091 -1.971 -1.368", "H 1.710 1.471 -2.924", "H 0.854 -1.061 -0.009", "H -1.332 -0.004 -1.405"]}, "run_times": ["search by a learned potential (OrbMol-v2) plus a model of solvation (35 atoms): 1,314 s on 32 vCPUs (Intel Xeon).", "convergence of saddles, with the descents to their ends, by B3LYP-D4 in C-PCM water, in PySCF, 10 runs (35 atoms): 251 to 1,358 s each on 16 vCPUs (AMD EPYC, Intel Xeon).", "relaxation of the lowest candidates by B3LYP-D4 in C-PCM water, in PySCF, 5 runs (35 atoms): 435 to 941 s each on 16 vCPUs (AMD EPYC, Intel Xeon).", "vibrations by B3LYP-D4 in C-PCM water, in PySCF, 8 runs (35 atoms): 980 to 1,825 s each on 32 vCPUs (AMD EPYC, Intel Xeon).", "def2-TZVPD single points in PySCF, in four functionals in SMD water, and in ωB97M-V also in C-PCM and a vacuum, 11 runs (35 atoms): 864 to 1,099 s each on 8 vCPUs (AMD EPYC).", "search by a learned potential (OrbMol-v2) plus a model of solvation, 2 runs (13 to 22 atoms): 172 to 898 s each on 16 vCPUs (AMD EPYC).", "relaxation of the lowest candidates by B3LYP-D4 in C-PCM water, in PySCF, 5 runs (3 to 22 atoms): 17 to 239 s each on 4 vCPUs (AMD EPYC).", "vibrations by B3LYP-D4 in C-PCM water, in PySCF, 2 runs (13 to 22 atoms): 165 to 265 s each on 16 vCPUs (AMD EPYC).", "search by a learned potential (OrbMol-v2) plus a model of solvation, 3 runs (3 to 9 atoms): 10 to 208 s each on 4 vCPUs (AMD EPYC).", "vibrations by B3LYP-D4 in C-PCM water, in PySCF, 3 runs (3 to 9 atoms): 7 to 62 s each on 4 vCPUs (AMD EPYC).", "def2-TZVPD single points in PySCF, in four functionals in SMD water, and in ωB97M-V also in C-PCM and a vacuum, 5 runs (3 to 22 atoms): 18 to 389 s each on 4 vCPUs (AMD EPYC, Intel Xeon)."]}